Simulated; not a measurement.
{"material": "amorphous SiO₂/largely crystalline HfO₂ with an oxide layer of 75% Th and 25% Ba", "family": "dipole layers between amorphous silica and largely crystalline hafnia", "design": {"dopant": "Th", "codopant": "Ba", "share": 25}, "added_cations_1e14_per_cm2": {"Ba": 1.81, "Th": 5.44}, "method": "Learned potentials made this structure. NEP89 quenched the two films, and PET-MAD relaxed them, and then, with every mass set to 25 u, melted the middle of the stack at 5000 K, held it at 3200 K for 4.5 ps, cooled it to 1400 K in 9 ps and then to 100 K, and relaxed it. r²SCAN at 500 eV (PAW, Γ point, dipole correction) then relaxed it for up to 12 steps, towards 0.12 eV/Å. Atoms tagged 0 stayed where the potentials put them, and those tagged 2 moved as one body. The undoped stacks' and crystalline oxides' values were calculated beforehand in the DFT code, with the same PAW files. A threshold shift is the vacuum step of a blank, which is the same stack with a layer of HfO₂, less this stack's.", "check_against_measurements": "This method missed its check: for six elements, differences between mean shifts were 0.32 V off, where 0.25 was allowed and predicting no change gives 0.44. That supports a large change's direction, and not its size. The other quantities are unchecked. No measured shift was compared for Ba. No measured shift was compared for Th.", "limits": "There is no silicon channel, gate metal or fixed charge, and the layer was put at the interface by hand. The potentials have no explicit long-range electrostatics. PET-MAD's energies favour large dipoles more than r²SCAN's do, so it probably exaggerates differences between layers. The slab's free faces can set its gap. The melt's height is fixed by an assumed volume for each oxide, which the added thickness mostly repeats.", "note": "This is one small glass. Its step scatters from glass to glass by 0.6 to 1.2 V, depending on the layer, so only the mean of many is a prediction. A state's shares are as the DFT code divides it among the atoms, and another division would give other shares.", "zero_of_the_shifts": "The blank only adds HfO₂ to HfO₂, which should shift nothing, yet its vacuum step lies 0.26 ± 0.05 V from that of the stack with no layer, for an unknown cause. So the zero of these shifts is unsure by about that much, and those from the blank were mostly more negative than the measured ones.", "threshold_shift_of_all_cells_V": {"mean": -0.793, "standard_error": 0.072, "cells": 128, "mean_from_the_stack_with_no_layer": -0.529}, "r2SCAN": {"vacuum_step_hafnia_less_silica_eV": -1.509, "slab_gap_eV": 3.949, "highest_filled_state_shares": {"Si": 0.02, "O": 0.91, "Hf": 0.01, "Th": 0.06, "Ba": 0.0}, "lowest_empty_state_shares": {"Si": 0.0, "O": 0.4, "Hf": 0.58, "Th": 0.02, "Ba": 0.0}, "threshold_shift_V": -0.357, "largest_force_left_eV_per_angstrom": 0.09, "dopants": {"Ba": {"effective_coordination_number": 7.72, "oxygen_bond_angstrom": 2.855, "share_of_its_oxygens_on_Si": 0.69, "share_of_its_oxygens_on_Hf": 0.38}, "Th": {"effective_coordination_number": 5.89, "oxygen_bond_angstrom": 2.347, "share_of_its_oxygens_on_Si": 0.45, "share_of_its_oxygens_on_Hf": 0.61}}, "Si_O_Si_bridges": 40, "oxygens_on_one_Si": 16, "O_O_bonds": 0}, "structure_from_the_learned_potentials": {"cell_angstrom": [10.5, 10.5, 30.0], "elements": "Si O O O O Si O Si O O O O O O O O Si O O O O Si Si O Si Si Si Si O O O O O O O O O Si O O O Si Si O O O Si O Si Si Si Si O O Si O O O O O O O Si Si O O Si Si O Si O O O O O O O Hf O O O O O O Hf Hf Hf Hf Hf Hf Hf O O Hf Hf Hf Hf Hf Hf Hf Hf Hf Hf O O O O O Hf O O O Hf O O Hf O O O O O O O O O O O O O Hf O O Hf O O O O O Hf O O O O O O O Th O Th Ba Th O O O O O O Th O Th O O Ba O O Th", "tags": "0000011001100101111111111000100010000001101111100111010010010100111111102211121211121211122221211111122122122111212211122212221222112222111221121111111111111111111111", "positions_angstrom": [[9.438, 1.567, 7.429], [3.667, 6.087, 7.588], [10.252, 8.343, 5.808], [7.912, 2.169, 7.582], [0.241, 3.894, 8.71], [1.075, 4.839, 12.365], [3.89, 2.255, 10.753], [0.986, 3.529, 7.337], [6.335, 0.138, 7.343], [6.663, 5.86, 11.514], [7.874, 9.876, 12.408], [3.45, 8.221, 9.112], [4.907, 9.695, 5.452], [1.298, 2.053, 10.882], [9.073, 8.654, 8.308], [2.52, 4.059, 12.078], [8.393, 6.635, 15.735], [8.487, 2.005, 12.249], [0.158, 4.9, 11.06], [6.194, 0.63, 17.846], [1.484, 6.41, 12.572], [6.614, 7.184, 10.592], [5.483, 2.0, 10.754], [7.325, 2.066, 15.88], [9.802, 4.778, 9.712], [6.342, 1.71, 7.699], [2.511, 9.424, 8.522], [1.383, 8.343, 6.012], [8.742, 5.929, 20.561], [2.467, 2.821, 7.459], [5.47, 8.047, 7.392], [5.261, 2.635, 6.882], [7.967, 4.432, 13.02], [9.355, 0.16, 6.648], [1.267, 4.969, 6.663], [10.402, 2.577, 6.573], [9.43, 6.233, 9.048], [3.481, 10.419, 5.863], [10.253, 1.352, 8.823], [1.737, 10.293, 9.625], [5.581, 6.625, 9.456], [2.72, 5.62, 6.342], [5.897, 1.417, 16.392], [8.361, 4.196, 10.231], [5.977, 1.876, 9.246], [5.846, 8.401, 11.32], [2.628, 2.432, 11.731], [7.583, 8.795, 6.063], [6.082, 9.27, 6.528], [9.046, 0.517, 12.376], [6.276, 9.732, 12.204], [9.466, 7.739, 9.62], [2.229, 6.995, 5.578], [0.626, 8.834, 13.273], [9.071, 9.065, 6.719], [2.196, 9.582, 5.293], [9.736, 0.615, 13.875], [1.453, 8.596, 7.618], [3.56, 4.339, 5.675], [8.07, 7.812, 10.424], [3.37, 10.364, 7.504], [0.247, 7.94, 10.653], [4.518, 7.212, 8.401], [3.714, 2.834, 6.362], [10.06, 0.126, 11.153], [8.889, 7.679, 14.66], [1.246, 7.996, 12.038], [7.382, 4.354, 11.54], [5.739, 0.597, 11.512], [0.574, 0.83, 10.11], [6.134, 3.317, 11.433], [3.457, 1.497, 5.432], [0.211, 9.903, 22.68], [3.715, 2.129, 22.889], [9.034, 3.403, 21.061], [9.086, 0.683, 20.087], [5.258, 8.682, 20.962], [7.214, 0.657, 24.269], [5.221, 0.757, 20.614], [7.209, 9.903, 22.682], [9.202, 10.426, 16.834], [3.541, 3.45, 19.031], [1.895, 0.942, 20.976], [5.461, 7.064, 24.7], [5.136, 2.06, 19.086], [3.713, 0.655, 24.268], [9.217, 7.432, 19.222], [7.37, 4.329, 20.242], [10.164, 4.872, 17.301], [1.962, 8.494, 23.165], [8.962, 3.247, 23.185], [8.96, 4.621, 24.654], [1.963, 1.807, 24.704], [2.846, 6.627, 16.221], [5.462, 8.494, 23.165], [0.241, 10.061, 20.554], [1.892, 2.229, 19.478], [3.537, 10.039, 20.59], [5.046, 7.434, 19.277], [3.82, 4.683, 20.618], [1.947, 9.705, 17.799], [7.211, 5.913, 24.279], [3.711, 5.914, 24.279], [3.602, 8.913, 18.816], [8.961, 7.062, 24.7], [5.46, 9.868, 24.632], [3.586, 6.522, 20.25], [1.96, 4.621, 24.653], [5.463, 3.246, 23.185], [1.922, 3.804, 21.002], [9.169, 6.946, 17.185], [4.104, 5.096, 15.414], [0.211, 5.913, 24.278], [8.891, 5.078, 15.604], [3.71, 4.654, 22.7], [0.213, 0.657, 24.268], [1.937, 8.864, 21.08], [0.245, 8.825, 18.953], [2.756, 8.575, 11.984], [0.211, 4.655, 22.698], [5.462, 4.622, 24.653], [7.212, 4.655, 22.699], [0.243, 5.991, 19.041], [0.212, 2.132, 22.889], [8.965, 9.866, 24.633], [1.961, 7.063, 24.698], [0.472, 4.032, 13.609], [3.712, 7.377, 22.883], [0.211, 7.376, 22.881], [8.962, 8.492, 23.165], [9.09, 8.707, 20.972], [0.764, 0.755, 18.613], [1.964, 3.246, 23.185], [8.963, 1.806, 24.707], [7.212, 7.376, 22.882], [7.214, 2.131, 22.89], [7.086, 2.469, 19.376], [5.453, 3.517, 21.003], [10.472, 4.705, 20.572], [5.465, 1.806, 24.707], [1.963, 9.868, 24.633], [1.5, 8.083, 16.73], [5.821, 5.441, 19.298], [3.707, 9.902, 22.68], [2.783, 1.561, 13.083], [3.347, 7.813, 14.733], [10.239, 9.317, 15.268], [5.43, 9.431, 13.521], [7.166, 10.076, 20.291], [4.289, 6.412, 12.84], [9.0, 2.988, 14.279], [1.947, 0.032, 15.956], [8.274, 4.411, 18.301], [6.794, 6.609, 15.873], [1.454, 5.196, 16.451], [4.395, 6.692, 17.486], [3.326, 0.89, 18.779], [5.828, 4.979, 16.872], [5.133, 2.771, 17.063], [8.958, 1.77, 17.958], [7.153, 8.081, 19.088], [4.796, 0.796, 15.416], [2.468, 2.925, 15.433], [10.181, 2.954, 16.406], [0.288, 3.413, 18.937], [3.36, 9.947, 14.011]]}, "structure_after_r2SCAN": {"cell_angstrom": [10.5, 10.5, 30.0], "elements": "Si O O O O Si O Si O O O O O O O O Si O O O O Si Si O Si Si Si Si O O O O O O O O O Si O O O Si Si O O O Si O Si Si Si Si O O Si O O O O O O O Si Si O O Si Si O Si O O O O O O O Hf O O O O O O Hf Hf Hf Hf Hf Hf Hf O O Hf Hf Hf Hf Hf Hf Hf Hf Hf Hf O O O O O Hf O O O Hf O O Hf O O O O O O O O O O O O O Hf O O Hf O O O O O Hf O O O O O O O Th O Th Ba Th O O O O O O Th O Th O O Ba O O Th", "tags": "0000011001100101111111111000100010000001101111100111010010010100111111102211121211121211122221211111122122122111212211122212221222112222111221121111111111111111111111", "positions_angstrom": [[9.438, 1.567, 7.429], [3.667, 6.087, 7.588], [10.252, 8.343, 5.808], [7.912, 2.169, 7.582], [0.241, 3.894, 8.71], [0.89, 4.746, 12.404], [3.766, 2.242, 10.759], [0.986, 3.529, 7.337], [6.335, 0.138, 7.343], [6.58, 5.867, 11.503], [7.686, 9.832, 12.442], [3.45, 8.221, 9.112], [4.907, 9.695, 5.452], [1.165, 1.994, 10.905], [9.073, 8.654, 8.308], [2.346, 4.001, 12.122], [7.831, 6.48, 15.502], [8.248, 1.936, 12.072], [0.014, 4.824, 11.073], [5.545, 0.577, 17.783], [1.251, 6.315, 12.687], [6.536, 7.191, 10.588], [5.364, 1.99, 10.734], [6.685, 2.129, 15.864], [9.738, 4.755, 9.678], [6.342, 1.71, 7.699], [2.511, 9.424, 8.522], [1.383, 8.343, 6.012], [7.938, 5.832, 20.444], [2.467, 2.821, 7.459], [5.47, 8.047, 7.392], [5.261, 2.635, 6.882], [7.939, 4.405, 12.855], [9.355, 0.16, 6.648], [1.267, 4.969, 6.663], [10.402, 2.577, 6.573], [9.43, 6.233, 9.048], [3.481, 10.419, 5.863], [10.253, 1.352, 8.823], [1.703, 10.259, 9.638], [5.573, 6.59, 9.422], [2.72, 5.62, 6.342], [5.292, 1.404, 16.358], [8.244, 4.204, 10.096], [5.903, 1.826, 9.24], [5.729, 8.399, 11.278], [2.495, 2.396, 11.739], [7.583, 8.795, 6.063], [6.082, 9.27, 6.528], [8.852, 0.479, 12.247], [6.068, 9.71, 12.221], [9.401, 7.726, 9.623], [2.229, 6.995, 5.578], [0.452, 8.767, 13.279], [9.071, 9.065, 6.719], [2.196, 9.582, 5.293], [9.559, 0.629, 13.735], [1.453, 8.596, 7.618], [3.56, 4.339, 5.675], [7.99, 7.809, 10.398], [3.37, 10.364, 7.504], [0.153, 7.89, 10.683], [4.518, 7.212, 8.401], [3.714, 2.834, 6.362], [9.904, 0.043, 11.07], [8.397, 7.57, 14.51], [1.085, 7.874, 12.079], [7.274, 4.356, 11.411], [5.598, 0.604, 11.536], [0.502, 0.762, 10.109], [6.001, 3.345, 11.358], [3.457, 1.497, 5.432], [-0.613, 9.841, 22.609], [2.891, 2.067, 22.818], [8.238, 3.326, 21.004], [8.288, 0.562, 19.944], [4.464, 8.594, 20.908], [6.39, 0.595, 24.198], [4.439, 0.658, 20.542], [6.386, 9.841, 22.611], [8.579, 10.419, 16.571], [2.752, 3.339, 18.961], [1.09, 0.845, 20.906], [4.638, 7.002, 24.629], [4.375, 1.986, 19.042], [2.889, 0.594, 24.197], [8.427, 7.328, 19.085], [6.578, 4.235, 20.171], [9.567, 4.784, 17.229], [1.138, 8.432, 23.094], [8.139, 3.186, 23.114], [8.136, 4.56, 24.583], [1.139, 1.745, 24.633], [2.283, 6.526, 16.133], [4.638, 8.432, 23.094], [-0.565, 9.94, 20.449], [1.105, 2.118, 19.404], [2.749, 9.948, 20.522], [4.276, 7.333, 19.218], [3.008, 4.585, 20.538], [1.241, 9.602, 17.704], [6.387, 5.852, 24.208], [2.888, 5.852, 24.208], [2.862, 8.817, 18.749], [8.137, 7.001, 24.629], [4.637, 9.806, 24.561], [2.792, 6.418, 20.158], [1.136, 4.56, 24.582], [4.639, 3.184, 23.114], [1.117, 3.696, 20.937], [8.331, 6.824, 17.069], [3.545, 4.998, 15.391], [-0.612, 5.851, 24.207], [8.503, 4.987, 15.449], [2.886, 4.592, 22.629], [-0.611, 0.595, 24.197], [1.132, 8.773, 20.988], [-0.574, 8.711, 18.836], [2.594, 8.439, 12.004], [-0.613, 4.593, 22.627], [4.638, 4.56, 24.582], [6.388, 4.594, 22.628], [-0.536, 5.914, 18.982], [-0.612, 2.07, 22.818], [8.141, 9.804, 24.562], [1.137, 7.001, 24.627], [0.232, 3.896, 13.605], [2.888, 7.315, 22.812], [-0.613, 7.315, 22.81], [8.138, 8.431, 23.094], [8.292, 8.611, 20.889], [0.014, 0.637, 18.524], [1.14, 3.184, 23.114], [8.139, 1.744, 24.636], [6.388, 7.315, 22.811], [6.39, 2.07, 22.819], [6.316, 2.405, 19.321], [4.639, 3.423, 20.94], [9.674, 4.619, 20.507], [4.641, 1.744, 24.636], [1.139, 9.807, 24.562], [0.856, 7.965, 16.623], [5.052, 5.349, 19.262], [2.883, 9.84, 22.609], [2.585, 1.499, 13.072], [2.96, 7.771, 14.777], [9.722, 9.248, 15.1], [5.155, 9.37, 13.487], [6.375, 9.962, 20.232], [4.299, 6.434, 13.063], [8.696, 2.904, 14.174], [1.371, -0.072, 15.898], [7.456, 4.338, 18.146], [6.227, 6.258, 15.373], [0.877, 5.091, 16.509], [3.827, 6.658, 17.372], [2.568, 0.79, 18.724], [5.305, 4.89, 16.843], [4.443, 2.713, 17.024], [8.25, 1.665, 17.827], [6.352, 7.997, 19.009], [4.254, 0.754, 15.351], [2.001, 2.782, 15.443], [9.597, 2.852, 16.375], [-0.507, 3.326, 18.893], [2.988, 9.852, 13.954]]}, "run_times": ["melt and quench of 2 cells with the learned potential PET-MAD, 64 runs (166 atoms): 2,287 to 4,981 s each on 4 vCPUs (AMD EPYC, Intel Xeon).", "r²SCAN relaxation, 128 runs (166 atoms): 161 to 1,592 s each on 16 vCPUs (AMD EPYC, Intel Xeon).", "HSE06 single point, 4 runs (166 atoms): 442 to 631 s each on 16 vCPUs (AMD EPYC)."]}